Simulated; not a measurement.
{"formula": "Rb2Se2", "space_group": "P-62m", "property": "point defect", "of": {"defect": "As on Se's site", "site": ["Se", "4h", "1/3", "2/3", 0.1969]}, "method": {"name": "r²SCAN+rVV10 supercell at one k-point, searched from several starting structures in PBEsol, corrected for its size, and set against HSE06's band edges", "program": "VASP 6.6.1, with our DFT code for the band edges and the permittivity, and pydefect 0.10.1 for the correction", "known_error": "Twenty-four acceptors' levels were 0.26 eV from measured ones on average, and mostly too deep; formation energies were 0.5 eV off for Schottky and Frenkel pairs, nearly all in halides, and a like calculation of neutral oxygen vacancies was 0.8 eV off."}, "notes": ["Charges from +1 to −1 were calculated, in a supercell of 48 atoms whose images lie 11.1 Å apart. There, at one mean-value k-point, away from Γ, VASP relaxed 13 defect structures with PBEsol, and then, with r²SCAN+rVV10, the best at each charge that the defect held. A relaxation stops, often at its first step in the second functional, once it is predicted to gain under 4 meV more in the first or 8 meV in the second, and that gain is counted. One that runs out of steps may have up to 50 meV left. The size correction (after Kumagai and Oba) uses a static permittivity of 4.7 to 6.8 by axis. Of two sites it is on the one that is lowest at a charge of −1, by 0.02 eV in PBEsol. Its other charges were started only there, and on another site its levels may differ.", "The remaining notes are on the crystal's structure and ground state.", "A real form can lie above another if it is made at high pressure or temperature. DFT can also misrank two forms, as r²SCAN puts rutile above anatase, and hcp Co above bcc.", "The gap in r²SCAN+rVV10 is typically 20 to 30% too narrow, by our tests."], "values": {"host_band_gap_eV": 1.87, "stable_charges": [1, 0, -1], "transition_levels": [{"charges": "+1/0", "above_valence_band_eV": 0.54, "below_conduction_band_eV": 1.33}, {"charges": "0/-1", "above_valence_band_eV": 1.81, "below_conduction_band_eV": 0.07}], "formation_energy_with_fermi_level_at_valence_band_top_eV": {"+1": 1.47, "0": 2.01, "-1": 3.82}, "formation_energy_with_fermi_level_in_mid_gap_eV": 2.01, "growth_for_these_energies": {"favours_the_defect": "most", "chemical_potentials_from_elements_at_0_K_eV": {"As": -0.85, "Se": -0.57}, "in_equilibrium_with": ["solid Rb₅Se₃ (structure by analogy)", "solid Rb₃AsSe₃ (structure by analogy)"]}, "unpaired_electrons": {"+1": 2, "0": 1, "-1": 0}}, "structure": {"cell": {"a": 9.272, "c": 6.145}, "sites": [["Rb", "3f", 0.3134, 0, 0], ["Rb", "3g", 0.6479, 0, 0.5], ["Se", "2e", 0, 0, 0.3045], ["Se", "4h", "1/3", "2/3", 0.1969]], "relaxed_in": "r²SCAN+rVV10", "starting_structure": "a calculated one from the Materials Project"}, "ground_state": {"method": "r²SCAN+rVV10", "program": "our DFT code", "energy_above_hull_meV_per_atom": 14, "magnetic_order": "none"}, "notes_on_the_results": {"notes": ["Aligned by the mean electrostatic potential, HSE06's valence-band top lies 0.35 eV below r²SCAN+rVV10's, and its conduction-band bottom 0.36 eV above r²SCAN+rVV10's, whose gap is 1.17 eV with the supercell's settings. Unless it is said below, a deep level stays put while those edges move, so its depth changes by that edge's shift.", "At a charge of −1, it has 1 Se at 2.49 Å, where Se had 1 Se at 2.42 Å. At a charge of 0, with one unpaired electron and 65% of the atoms' spin on one As, it has 1 Se at 2.40 Å, where Se had 1 Se at 2.42 Å. At a charge of +1, with two unpaired electrons and 80% of the atoms' spin on one As and one Se, it has 1 Se at 2.31 Å, where Se had 1 Se at 2.42 Å.", "The level (0/−1) lies inside r²SCAN's own conduction band, and would leave the gap if it moved with that edge to HSE06's. The level (0/−1) lies so near the conduction-band bottom that the charge −1 may not be stable. Each charge's spin was chosen at a k-point that splits degenerate levels, and in PBEsol unless another came close there, so a higher one may be the true one. Only the nearest neighbours are listed, so longer bonds may be left out.", "The remaining notes are on the crystal's structure and ground state.", "The crystal lies 14 meV per atom above another structure of this formula, one built by analogy with a form of RbTe, in space group Pbam."]}, "run_times": {"this_property": ["Our DFT code, r²SCAN single point, 2 runs (12 atoms): 17 s (36 k-points) and 27 s (96 k-points) on 4 vCPUs (AMD EPYC).", "Our DFT code, r²SCAN single point with band energies (12 atoms, 36 k-points, bands at 44 k-points): 20 s on 16 vCPUs (AMD EPYC).", "Our DFT code, r²SCAN single point with band energies, 2 runs (12 atoms, 36 k-points): 22 s (bands at 6 k-points) and 25 s (bands at 12 k-points) on 4 vCPUs (AMD EPYC).", "Our DFT code, HSE06 single point with band energies (12 atoms, 45 k-points, bands at 1 k-point): 81 s on 16 vCPUs (AMD EPYC).", "Our DFT code, r²SCAN single point with band energies (12 atoms, 80 k-points, bands at 4 k-points): 17 s on 4 vCPUs (AMD EPYC).", "Our DFT code, r²SCAN DFPT Γ-point phonons, permittivity and Born charges with their ground state (12 atoms, 45 k-points, further k-points of its own for the field's response): 79 s on 16 vCPUs (AMD EPYC).", "pydefect, finite-size charge corrections, 12 runs: 2 to 4 s each on 4 vCPUs (AMD EPYC), summing to 31 s.", "Its runs, timed or not, include those on the perfect crystal, and any on an element, but not those behind its hull of competing phases."]}}